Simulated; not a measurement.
{"formula": "Ca2NiTeO6", "space_group": "P2_1/c", "property": "dielectric response", "method": {"name": "r²SCAN+U (U = 2.4 eV on Ni) finite displacements for the vibrations and the Born charges, by forces and Berry phases, and HSE06 perturbation theory for the electronic permittivity, at 0 K, in its magnetic order and averaged over that order's domains", "program": "dft", "known_error": "In our tests of this method on magnetic insulators in which HSE06 gave a value, most of them with a U, the electronic permittivity was typically 5% from the measured one (12 crystals, whose mean errors reached 10%), and the static one typically 7% (15, many measured at room temperature, whose mean errors reached 21%)."}, "notes": ["Perturbation theory here doesn't take r²SCAN with spin, so the electronic permittivity is HSE06's, on the same structure.", "The indices and the reflectance, at normal incidence, hold well below the gap and above the vibrations, and the polarisability is by Clausius and Mossotti's relation. A single permittivity is a mean over directions, and the single index and the reflectance follow from the mean electronic permittivity. The principal indices are listed lowest first, and the birefringence is their spread.", "Tensors have x along a and y in the plane of a and b, and a Born tensor is that of the atom at its site's listed position, with a row for each direction of the field. An element's sites are numbered in the structure's order.", "The listed frequencies are harmonic, at Γ and transverse, with each degenerate set given once. Stability away from Γ wasn't calculated.", "The values leave out spin–orbit coupling.", "The remaining notes are on the crystal's structure and ground state.", "In our tests on oxides of divalent Mn or Ni, the gap in r²SCAN with a U was mostly too narrow, by up to 1.8 eV.", "r²SCAN+U can choose the wrong magnetic order, or give one to a crystal that really has none."], "structure": {"cell": {"a": 5.419, "b": 5.567, "c": 9.386, "beta": 124.83}, "sites": [["Ca", "4e", 0.2349, 0.0532, 0.7483], ["Ni", "2a", 0, 0, 0], ["Te", "2d", 0.5, 0, 0.5], ["O", "4e", 0.1667, 0.1936, 0.4546], ["O", "4e", 0.2595, 0.7154, 0.4491], ["O", "4e", 0.353, 0.0306, 0.2595]], "relaxed_in": "r²SCAN+U (U = 2.4 eV on Ni)", "starting_structure": "a calculated one from the Alexandria database"}, "values": {"static_permittivity": 12.5, "electronic_permittivity": 3.76, "ionic_permittivity": 8.78, "refractive_index": 1.94, "principal_refractive_indices": [1.931, 1.942, 1.943], "birefringence": 0.011, "reflectance_below_the_gap": 0.102, "electronic_polarisability_Å3_per_formula_unit": 13.3, "static_permittivity_tensor": [[11.9, 0, 0.1], [0, 11.7, 0], [0.1, 0, 14.0]], "electronic_permittivity_tensor": [[3.76, 0, 0.02], [0, 3.77, 0], [0.02, 0, 3.74]], "born_charges_e": [{"site": "Ca", "mean": 2.45, "tensor": [[2.49, 0.1, 0.06], [0.16, 2.46, 0.01], [-0.03, 0.08, 2.41]]}, {"site": "Ni", "mean": 2.34, "tensor": [[2.31, 0.14, -0.19], [-0.12, 2.39, 0.04], [0.2, 0.09, 2.33]]}, {"site": "Te", "mean": 5.05, "tensor": [[5.05, 0.27, 0.41], [-0.18, 5.07, -0.04], [-0.27, -0.11, 5.04]]}, {"site": "O1", "mean": -2.05, "tensor": [[-2.3, 0.46, -0.1], [0.55, -2.15, 0.04], [-0.05, 0, -1.69]]}, {"site": "O2", "mean": -2.06, "tensor": [[-2.07, -0.55, -0.17], [-0.5, -2.42, -0.21], [-0.07, -0.15, -1.68]]}, {"site": "O3", "mean": -2.05, "tensor": [[-1.8, 0.07, 0.1], [0.13, -1.62, 0.06], [0.19, 0.09, -2.72]]}], "infrared_active_frequencies_cm-1": [107, 128, 157, 163, 176, 179, 192, 206, 211, 221, 230, 236, 241, 259, 272, 293, 308, 323, 339, 371, 374, 386, 410, 423, 447, 454, 500, 629, 629, 645, 647, 648, 650], "permittivity_that_each_adds": [0.09, 0.46, 0.1, 0.02, 0.02, 0.07, 1.3, 0.2, 0.56, 0.03, 1.05, 0.65, 0.3, 0.64, 0.07, 0.04, 0.02, 0.01, 0.01, 0.42, 0.11, 0.36, 0.58, 0.85, 0.03, 0.03, 0.06, 0.01, 0.29, 0.0, 0.21, 0.22, 0.0], "other_optical_frequencies_cm-1": [162, 167, 173, 190, 201, 220, 221, 257, 258, 264, 314, 320, 388, 419, 455, 459, 466, 484, 573, 579, 579, 702, 706, 716], "highest_polar_longitudinal_frequency_cm-1": 744}, "ground_state": {"method": "r²SCAN+U", "program": "dft", "energy_above_hull_meV_per_atom": 0, "magnetic_order": "antiferromagnetic"}, "notes_on_the_results": {"notes": ["Of the 8.78 that the ions add to the mean permittivity, 1.30 comes from the vibration at 192 cm⁻¹ (kinetic energy 63% Ca, 19% O and 11% Te), 1.05 from that at 230 cm⁻¹ (60% Ni and 26% O) and 0.85 from that at 423 cm⁻¹ (75% O and 19% Te). The lowest vibration that adds 0.1 or more is at 128 cm⁻¹ (53% Te, 28% O and 15% Ca), and adds 0.46. The polar vibrations' mean frequency, weighted by what each adds and taken over inverse squares, is 238 cm⁻¹.", "The lowest optical vibration's kinetic energy is 45% Te, 27% O and 25% Ca, and the highest one's 100% O.", "The structure's symmetry forbids piezoelectricity.", "For comparison, the crystal was relaxed again and calculated wholly in PBEsol, with a U of 6.2 eV on Ni. Its volume there is 0.3% smaller. Its gap on the k-mesh is then 2.74 eV. That gives a mean electronic permittivity of 4.33 and a static one of 13.8, with the lowest vibration at 101 cm⁻¹. That relaxation, and any run in PBEsol with phonons or Berry phases, count in this record's times, but not in its values."]}, "run_times": {"this_property": ["r²SCAN+U finite-difference Γ-point phonons with their ground state (40 atoms, 24 k-points, spin-polarised): 82 min on 16 vCPUs (Intel Xeon).", "r²SCAN+U single point with Berry-phase polarisation, 61 runs (40 atoms, 3×3×3 k-mesh, spin-polarised): 14 s to 2.2 min each on 16 vCPUs, summing to 53 min.", "HSE06 single point (40 atoms, 8 k-points, spin-polarised): 2.2 min on 16 vCPUs (Intel Xeon).", "HSE06 DFPT permittivity and Born charges with their ground state (40 atoms, 8 k-points, further k-points of its own for the field's response, spin-polarised): 25 min on 32 vCPUs (Intel Xeon).", "PBEsol+U single point, 2 runs (40 atoms, spin-polarised): 18 s (24 k-points) and 51 s (96 k-points) on 16 vCPUs (AMD EPYC).", "PBEsol+U relaxation (40 atoms, 24 k-points, spin-polarised, 5 steps): 22 s on 16 vCPUs (AMD EPYC).", "PBEsol+U single point with band energies, 2 runs (40 atoms, 96 k-points, spin-polarised): 56 s (bands at 7 k-points) and 92 s (bands at 68 k-points) on 16 vCPUs (AMD EPYC).", "PBEsol+U DFPT Γ-point phonons, permittivity and Born charges with their ground state (40 atoms, 32 k-points, further k-points of its own for the field's response, spin-polarised): 56 min on 16 vCPUs (Intel Xeon).", "Together these used 66 vCPU-hours."]}}